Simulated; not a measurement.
{"material": "amorphous As₁₃Ge₁₂Ga₁₀Te₆₅", "family": "selector and phase-change alloys", "design": {"base": "Te", "second": "Ge", "second_percent": 12, "third": "Ga", "third_percent": 10, "fourth": "As", "fourth_percent": 13}, "nominal_atomic_percent": {"As": 13.0, "Ga": 10.0, "Ge": 12.0, "Te": 65.0}, "method": "One cell of this glass, which learned potentials quenched from the melt and DFT then relaxed. One cell's values scatter about the glass's. The melts were cooled under a load, which was chosen to bring six trial glasses near their measured densities. So fast a quench leaves more disorder than a real glass has, and the composition may really crystallise or unmix. The cells were relaxed in r²SCAN+rVV10 at one k-point, without spin, first by VASP and then more tightly by our DFT code, which moved this cell's atoms by up to 0.35 Å. The density, the neighbours, the spectrum and HSE06's levels are our DFT code's, of the cells as it left them. The moduli, the formation energy and any dielectric constant are VASP's, of the cells as VASP had left them. A cell counts as relaxed if no force is over 0.15 eV/Å. A learned potential proposes how the ions follow a strain or a field, and directions in which it slides are pinned. That can leave one cell's modulus a fifth too high. The moduli are Voigt's averages, an upper bound. Neighbours are counted within 0.4 Å of the sum of their covalent radii but not across four-membered rings, and their means are over the atoms. The mean bond length averages each kind of bond's median. The formation energy is from the elements' crystals and molecules, whose runs had their own cutoff and k-meshes, with no correction. The electrons' responses are plain r²SCAN's. The spectrum is our DFT code's, of independent electrons on a 2×2×2 mesh, with the empty bands raised by HSE06's shift. Tauc's line is fitted where α is 100,000 to 400,000 per cm. The index is at 1550 nm, from that spectrum alone. The index leaves out the defects' absorption, below the Tauc gap or under 0.25 eV in r²SCAN. From that cut up to the foot of the range of Tauc's fit, or to 0.2 eV above the cut if that is higher, ε₂ is capped by a curve of Tauc's form, (1 − cut/E)², which is scaled to meet the spectrum there, so that ε₂ falls to zero with no step. That shape is a choice. The cut, and the share of ε₂ that the cap keeps, are the whole glass's. A nearly gapless cell's index can be a fifth from the others'.", "check_against_measurements": {"summary": "Against measurements on chalcogenide films and glasses, this method's mean error, and its root-mean-square error in a change, were: density 3% low and 4% (32 cases, and 1 with no value); Young's modulus 14% low and 20% (32 cases); index 7% high and 11% (18 cases); dielectric constant κ 4% high and 24% (8 cases, and 2 with no value); Tauc gap 22% low and 29% (27 cases). Over amorphous materials of all sorts, they were 1% high and 2% for 50 bond lengths, and 1% high and 13% for 53 coordination numbers. Between like materials the Tauc gap did no better than predicting no change. There were too few cases to judge dielectric constant κ. No formation energy or thermal conductivity was compared. The check didn't have the cap on the spectrum, or our DFT code's relaxation, spectra and levels, so the errors with those are untested.", "properties": {"density": {"bar": "met", "least_change_taken_as_resolved": "10%"}, "Young's modulus": {"bar": "missed, with an error in a change of 20%, against a bar of 13% and 44% for predicting no change", "least_change_taken_as_resolved": "22%"}, "refractive index": {"bar": "missed, with an error in a change of 11%, against a bar of 3.5% and 22% for predicting no change", "least_change_taken_as_resolved": "13%"}, "mean bond length": {"bar": "missed, with an error in a change of 2.7% among films, against a bar of 2% and 22% for predicting no change", "least_change_taken_as_resolved": "4%"}, "mean coordination number": {"bar": "missed, with an error in a change of 13% (15% among films), against a bar of 10% and 69% for predicting no change", "least_change_taken_as_resolved": "17%"}}, "failed": {"Tauc gap, between like materials": "an error in a change of 29%, against a bar of 9% and 24% for predicting no change"}}, "atoms_in_the_cell": {"As": 14, "Ga": 10, "Ge": 12, "Te": 66}, "density_g_per_cm3": 5.378, "youngs_modulus_gpa": null, "mean_coordination": 2.725, "mean_bond_length_angstrom": 2.662, "formation_energy_ev_per_atom": -0.009, "refractive_index": 4.238, "tauc_gap_ev": 0.602, "bulk_modulus_gpa": null, "shear_modulus_gpa": null, "hse06_gap_between_levels_at_gamma_ev": 0.856, "failures": ["It gave no response to a field. As VASP had left it, its Born charges missed their sum rule by over 0.1 e an atom, as a stalled run's can, and it is left out."], "structure_from_the_learned_potential": {"cubic_cell_side_angstrom": 14.988, "positions_angstrom": {"As": [[6.758, 0.527, 6.089], [1.191, 0.562, 12.5], [3.906, 8.738, 10.955], [4.577, 11.89, 1.664], [1.119, 5.177, 4.778], [6.677, 5.725, 0.905], [14.901, 11.302, 8.643], [11.683, 9.366, 7.509], [1.315, 14.438, 8.145], [6.848, 10.947, 1.258], [2.772, 7.165, 9.457], [14.2, 6.1, 0.981], [9.959, 9.358, 14.275], [8.748, 14.009, 5.889]], "Ga": [[9.068, 5.472, 3.905], [12.592, 6.873, 12.857], [7.903, 12.342, 13.263], [12.76, 1.281, 7.911], [3.387, 7.069, 1.551], [11.738, 12.696, 8.738], [4.435, 5.374, 12.825], [13.849, 0.499, 0.926], [3.566, 0.556, 8.341], [10.37, 0.834, 0.191]], "Ge": [[7.841, 1.624, 3.033], [12.022, 3.23, 10.969], [6.954, 6.37, 6.9], [2.385, 3.531, 0.494], [0.731, 0.146, 5.828], [3.699, 7.991, 7.293], [4.602, 14.431, 11.946], [12.454, 6.019, 6.106], [0.881, 5.162, 14.381], [2.087, 14.511, 14.551], [12.128, 10.126, 11.269], [0.625, 7.587, 4.531]], "Te": [[10.622, 14.973, 8.71], [11.084, 6.767, 8.249], [6.885, 7.898, 9.065], [9.68, 4.243, 11.998], [12.188, 9.165, 0.73], [2.509, 1.806, 4.828], [10.542, 11.793, 13.316], [4.233, 1.646, 10.654], [6.757, 6.437, 13.326], [1.306, 8.536, 2.201], [2.249, 13.305, 11.476], [12.259, 4.964, 14.568], [0.971, 13.178, 4.116], [1.423, 1.225, 1.521], [7.367, 4.933, 10.365], [14.439, 4.26, 2.898], [13.049, 8.072, 4.571], [13.352, 1.052, 5.396], [1.047, 12.176, 0.254], [7.608, 3.984, 7.717], [14.97, 1.345, 9.339], [3.692, 2.813, 7.059], [1.584, 9.186, 6.369], [13.513, 5.589, 10.68], [13.283, 12.073, 6.708], [10.309, 7.896, 12.032], [13.838, 14.749, 13.372], [5.772, 7.947, 2.047], [13.361, 13.277, 2.227], [7.588, 13.473, 0.665], [11.116, 4.187, 4.859], [4.16, 5.061, 10.156], [10.687, 0.451, 12.59], [13.73, 8.929, 9.149], [6.985, 13.617, 11.174], [10.349, 11.037, 4.512], [3.567, 10.784, 9.42], [7.75, 11.978, 4.489], [5.56, 13.855, 7.677], [3.496, 4.641, 2.531], [8.338, 1.694, 11.795], [11.307, 3.412, 8.408], [2.675, 7.03, 13.926], [10.065, 10.696, 9.162], [5.795, 0.128, 3.643], [3.535, 12.685, 5.322], [10.546, 13.388, 1.433], [14.003, 9.004, 13.393], [14.668, 4.966, 6.974], [8.037, 2.013, 0.482], [4.322, 3.008, 13.875], [8.584, 7.627, 5.289], [9.255, 6.089, 1.313], [4.577, 6.176, 5.733], [7.069, 3.814, 4.237], [6.644, 10.106, 13.734], [12.049, 2.204, 1.634], [9.799, 8.987, 2.638], [5.662, 9.808, 7.375], [3.355, 10.795, 14.604], [1.599, 9.899, 11.478], [13.661, 12.553, 10.633], [4.694, 14.545, 14.565], [10.009, 0.495, 4.094], [3.97, 10.443, 3.796], [0.51, 4.104, 12.048]]}}, "structure_relaxed_by_dft": {"cubic_cell_side_angstrom": 15.049, "positions_angstrom": {"As": [[6.707, 0.704, 5.907], [1.448, 0.543, 12.652], [3.843, 9.055, 10.841], [4.479, 11.824, 1.743], [1.196, 5.06, 4.699], [6.756, 5.796, 0.855], [0.084, 10.897, 9.232], [11.756, 9.876, 7.352], [1.228, 14.501, 8.087], [6.791, 10.842, 1.376], [2.871, 7.227, 9.503], [14.409, 6.112, 0.958], [10.005, 9.377, 14.53], [8.613, 14.09, 5.742]], "Ga": [[9.105, 5.514, 3.883], [12.681, 6.915, 12.886], [7.844, 12.31, 13.348], [12.97, 1.466, 7.876], [3.424, 7.11, 1.464], [12.13, 12.952, 8.874], [4.516, 5.455, 12.954], [14.0, 0.503, 0.898], [3.386, 0.639, 8.373], [10.323, 0.785, 0.04]], "Ge": [[7.833, 1.678, 2.841], [12.167, 3.169, 11.192], [6.995, 6.371, 6.916], [2.448, 3.501, 0.44], [0.734, 0.248, 5.793], [3.648, 7.939, 7.258], [4.69, 14.388, 11.958], [12.534, 5.898, 6.134], [0.966, 5.142, 14.397], [2.14, 14.496, 14.741], [12.076, 10.149, 11.324], [0.585, 7.526, 4.645]], "Te": [[10.787, 0.093, 8.614], [11.226, 6.21, 8.429], [6.919, 8.011, 9.017], [9.874, 4.265, 12.201], [12.255, 9.208, 0.836], [2.457, 2.043, 4.878], [10.485, 11.885, 13.614], [4.43, 1.545, 10.604], [6.861, 6.487, 13.372], [1.481, 8.762, 2.348], [2.342, 13.279, 11.545], [12.419, 5.038, 14.672], [0.957, 13.361, 4.009], [1.504, 1.252, 1.577], [7.235, 4.924, 10.437], [14.466, 4.285, 2.88], [13.044, 8.093, 4.753], [13.401, 1.114, 5.382], [1.128, 12.173, 0.385], [7.461, 3.977, 7.86], [15.047, 1.34, 9.418], [3.509, 2.963, 7.217], [1.457, 9.128, 6.539], [13.615, 5.5, 10.74], [13.33, 11.887, 6.733], [10.359, 8.015, 12.158], [14.027, 0.214, 13.323], [5.804, 7.94, 2.089], [13.635, 13.43, 2.416], [7.448, 13.43, 0.733], [11.125, 4.163, 4.83], [4.257, 5.099, 10.278], [10.582, 0.245, 12.544], [13.454, 8.805, 9.241], [7.04, 13.549, 11.219], [10.229, 11.214, 4.581], [3.809, 11.027, 9.153], [7.549, 12.014, 4.537], [5.355, 14.027, 7.412], [3.504, 4.711, 2.471], [8.492, 1.858, 11.766], [11.177, 3.323, 8.633], [2.698, 7.098, 13.941], [10.217, 11.118, 9.222], [5.713, 0.294, 3.543], [3.718, 12.616, 5.596], [10.281, 13.342, 1.335], [14.046, 9.032, 13.569], [14.801, 4.913, 6.923], [8.03, 2.028, 0.297], [4.455, 3.074, 13.941], [8.636, 7.644, 5.331], [9.305, 6.197, 1.32], [4.63, 6.222, 5.656], [7.141, 3.799, 4.163], [6.695, 10.049, 13.895], [12.03, 2.09, 1.501], [9.814, 9.099, 2.727], [5.607, 9.808, 7.29], [3.439, 10.855, 14.619], [1.343, 9.798, 11.473], [13.887, 12.569, 10.832], [4.752, 14.64, 14.62], [9.958, 0.234, 3.775], [3.544, 10.279, 3.738], [0.724, 4.153, 12.036]]}}, "structure_as_vasp_had_left_it": {"cubic_cell_side_angstrom": 15.056, "positions_angstrom": {"As": [[6.737, 0.691, 5.924], [1.334, 0.481, 12.65], [3.836, 9.059, 10.86], [4.524, 11.827, 1.74], [1.212, 5.045, 4.708], [6.736, 5.801, 0.848], [0.095, 10.884, 9.168], [11.747, 9.852, 7.308], [1.242, 14.502, 8.092], [6.834, 10.843, 1.323], [2.851, 7.24, 9.513], [14.413, 6.104, 0.984], [10.006, 9.429, 14.518], [8.636, 14.067, 5.732]], "Ga": [[9.101, 5.513, 3.884], [12.688, 6.954, 12.911], [7.871, 12.383, 13.331], [12.987, 1.466, 7.898], [3.412, 7.126, 1.448], [12.11, 12.939, 8.796], [4.493, 5.466, 12.944], [14.0, 0.479, 0.953], [3.411, 0.625, 8.383], [10.355, 0.819, 0.016]], "Ge": [[7.847, 1.677, 2.849], [12.161, 3.197, 11.231], [7.007, 6.365, 6.936], [2.456, 3.493, 0.444], [0.749, 0.256, 5.807], [3.651, 7.945, 7.269], [4.664, 14.423, 11.988], [12.542, 5.896, 6.129], [0.953, 5.125, 14.42], [2.129, 14.479, 14.744], [12.079, 10.173, 11.29], [0.595, 7.521, 4.644]], "Te": [[10.779, 0.093, 8.595], [11.243, 6.221, 8.431], [6.926, 7.996, 9.048], [9.839, 4.297, 12.204], [12.247, 9.237, 0.835], [2.463, 2.059, 4.874], [10.516, 11.934, 13.583], [4.27, 1.584, 10.68], [6.825, 6.535, 13.376], [1.487, 8.789, 2.357], [2.339, 13.238, 11.579], [12.401, 5.075, 14.701], [0.986, 13.365, 4.035], [1.502, 1.238, 1.582], [7.241, 4.936, 10.468], [14.471, 4.265, 2.901], [13.054, 8.094, 4.746], [13.413, 1.105, 5.401], [1.147, 12.149, 0.436], [7.477, 3.972, 7.887], [0.017, 1.336, 9.435], [3.587, 2.936, 7.204], [1.47, 9.148, 6.525], [13.636, 5.527, 10.774], [13.325, 11.861, 6.668], [10.355, 8.038, 12.171], [14.001, 14.934, 13.434], [5.796, 7.958, 2.07], [13.64, 13.407, 2.461], [7.471, 13.454, 0.732], [11.122, 4.156, 4.835], [4.242, 5.106, 10.269], [10.642, 0.347, 12.507], [13.459, 8.8, 9.211], [7.053, 13.678, 11.23], [10.241, 11.211, 4.566], [3.853, 11.045, 9.175], [7.553, 12.005, 4.501], [5.394, 14.016, 7.442], [3.498, 4.727, 2.474], [8.454, 1.863, 11.775], [11.191, 3.332, 8.647], [2.66, 7.1, 13.93], [10.204, 11.108, 9.179], [5.728, 0.283, 3.56], [3.728, 12.63, 5.606], [10.318, 13.362, 1.302], [14.045, 9.087, 13.575], [14.81, 4.92, 6.934], [8.042, 2.028, 0.298], [4.493, 3.095, 13.975], [8.642, 7.644, 5.338], [9.294, 6.194, 1.313], [4.638, 6.227, 5.665], [7.135, 3.796, 4.169], [6.711, 10.112, 13.815], [12.053, 2.104, 1.512], [9.809, 9.08, 2.726], [5.622, 9.804, 7.303], [3.456, 10.845, 14.642], [1.318, 9.801, 11.446], [13.884, 12.566, 10.741], [4.747, 14.657, 14.648], [9.976, 0.238, 3.78], [3.577, 10.292, 3.752], [0.657, 4.069, 12.098]]}}, "notes_on_the_results": {"why_null": "Values of youngs_modulus_gpa, bulk_modulus_gpa and shear_modulus_gpa that aren't known to be sound are left out."}, "run_times": ["melt and quench on a learned NEP in LAMMPS, and an anneal on PET-MAD-S 1.6, 6 runs (98 to 102 atoms): 662 to 823 s each on 4 vCPUs (Intel Xeon).", "r²SCAN+rVV10 relaxation in our DFT code, 6 runs (98 to 102 atoms): 81 to 333 s each on 8 vCPUs (AMD EPYC).", "r²SCAN optical spectrum and HSE06 levels in our DFT code, 6 runs (98 to 102 atoms): 122 to 185 s each on 16 vCPUs (AMD EPYC, Intel Xeon)."]}